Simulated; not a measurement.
{"formula": "PuV3O9", "space_group": "C2/c", "property": "electric field gradients and quadrupole couplings", "method": {"name": "r²SCAN+U (U = 1 eV on Pu and 1 eV on V)", "program": "dft", "known_error": "In our tests on 74 crystals, none a known magnet or with a U, 83 quadrupole couplings lay typically 10% from the measured ones, but small ones can be far off, and in four salts with nearly degenerate d orbitals Fe's Mössbauer splittings were mostly 1.6 to 3 times too large."}, "notes": ["The gradients are for atoms at rest. Vzz is the tensor's principal value of largest size. A coupling is the size of eQVzz/h, for the isotope's tabulated quadrupole moment Q (Stone, IAEA, INDC(NDS)-0833, 2021). A site's number counts its element's sites in the structure's order.", "Spin–orbit coupling is left out, which can move the gradients at and beside Pu. In our tests it moved some heavy elements' by next to nothing, and Bi's in Bi₂Se₃ by over half.", "The gradients are those of the magnetic state, whose order, uneven filling of the orbitals or slight distortion can give a site a gradient or an asymmetry that the structure's symmetry forbids. Where it makes a site's atoms differ, the largest is given. An NQR line leaves out the hyperfine field of that order, which would split it.", "The remaining notes are on the crystal's structure and ground state.", "The ground state's two gaps alone don't show whether spin–orbit coupling has inverted the bands.", "With spin–orbit coupling a gap in r²SCAN+U is usually too narrow, unless the bands are inverted, so it needn't be nearer the real one than the gap without.", "r²SCAN+U can choose the wrong magnetic order, or give one to a crystal that really has none."], "caution": "Some of these results are doubtful; see the notes after them.", "values": {"sites": {"Pu": {"Vzz_1e21_V_per_m2": null}, "V1": {"Vzz_1e21_V_per_m2": 3.12, "asymmetry": 0.96, "Vzz_axis": "at 84° to its shortest bond (to O)", "isotope": "51V", "quadrupole_coupling_size_MHz": 3.92, "highest_NQR_line_MHz": 0.757}, "V2": {"Vzz_1e21_V_per_m2": 2.85, "asymmetry": 0.94, "Vzz_axis": "at 89° to its shortest bond (to O)", "isotope": "51V", "quadrupole_coupling_size_MHz": 3.58, "highest_NQR_line_MHz": 0.695}, "O1": {"Vzz_1e21_V_per_m2": 4.91, "asymmetry": 0.56, "isotope": "17O", "quadrupole_coupling_size_MHz": 3.04, "highest_NQR_line_MHz": 0.864}, "O2": {"Vzz_1e21_V_per_m2": 4.43, "asymmetry": 0.12, "isotope": "17O", "quadrupole_coupling_size_MHz": 2.74, "highest_NQR_line_MHz": 0.821}, "O3": {"Vzz_1e21_V_per_m2": -2.6, "asymmetry": 0.42, "isotope": "17O", "quadrupole_coupling_size_MHz": 1.61, "highest_NQR_line_MHz": 0.468}, "O4": {"Vzz_1e21_V_per_m2": -2.55, "asymmetry": 0.43, "isotope": "17O", "quadrupole_coupling_size_MHz": 1.58, "highest_NQR_line_MHz": 0.457}, "O5": {"Vzz_1e21_V_per_m2": -2.39, "asymmetry": 0.49, "isotope": "17O", "quadrupole_coupling_size_MHz": 1.48, "highest_NQR_line_MHz": 0.425}}}, "structure": {"cell": {"a": 15.457, "b": 7.432, "c": 10.856, "beta": 126.59}, "sites": [["Pu", "4c", 0.25, 0.25, 0], ["V", "4e", 0, 0.4506, 0.25], ["V", "8f", 0.1071, 0.1038, 0.1707], ["O", "4a", 0, 0, 0], ["O", "8f", 0.0591, 0.3123, 0.1862], ["O", "8f", 0.0952, 0.4214, 0.8925], ["O", "8f", 0.1473, 0.0264, 0.8205], ["O", "8f", 0.2086, 0.1377, 0.1604]], "relaxed_in": "r²SCAN+U (U = 1 eV on Pu and 1 eV on V)", "starting_structure": "a calculated one from the Alexandria database"}, "ground_state": {"method": "r²SCAN+U", "program": "dft", "energy_above_hull_meV_per_atom": 35, "magnetic_order": "ferromagnetic"}, "notes_on_the_results": {"notes": ["In 10²¹ V/m², Vzz comes out as +20.2 (asymmetry 0.42) at Pu. That isn't given as a value, since the f shell may be partly filled, and this calculation can't be relied on for which of its orbitals are filled.", "By Löwdin's projections, V1's d orbitals hold 3.22 electrons, and dxy + dx²−y² − (dxz + dyz)/2 − dz² is +0.17, with z along the axis of Vzz; V2's d orbitals hold 3.22 electrons, and dxy + dx²−y² − (dxz + dyz)/2 − dz² is +0.15, with z along the axis of Vzz. These counts move charge from anions to cations, so they compare only between sites with like neighbours, and to about 0.03 electron. A positive imbalance makes Vzz more positive, but uneven p orbitals, which aren't counted, often outweigh it.", "Where the asymmetry is near 1, Vzz's sign and axis say little.", "The remaining notes are on the crystal's structure and ground state.", "The ground state's moments on plutonium are the spins alone, without the orbital moments that spin–orbit coupling brings. The real moments on plutonium, and their order, may be quite different, or they may vanish.", "The electrons with a U may settle in several states, and this is the lowest that a search found in this cell."]}, "run_times": {"this_property": ["r²SCAN+U single point with electric field gradients (26 atoms, 128 k-points, spin-polarised): 2.8 min on 16 vCPUs (Intel Xeon).", "r²SCAN+U single point (26 atoms, 128 k-points, spin-polarised): 68 s on 16 vCPUs (AMD EPYC).", "Together these used 63 vCPU-minutes."]}}